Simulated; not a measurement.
{"material": "amorphous Mg₀.₅Y₀.₅O₀.₉₁N₀.₂₃ on monolayer WS₂", "family": "amorphous insulators on monolayer channels", "design": {"channel": "WS2", "host": "Y", "guest": "Mg", "share": 0.5, "nitrogen": 0.2}, "what": "one periodic stack of amorphous Mg₀.₅Y₀.₅O₀.₉₁N₀.₂₃ and monolayer WS₂, with two interfaces", "formula": "Mg29W12Y29H8N13O57S24", "method": "A stack is periodic, with one perfect trigonal prismatic sheet of 12 formula units between the two faces of a film of the insulator. The film was melted and quenched alone by the learned potential PET-MAD, with every mass set to 25 u, and four hydrogens on each face, which extra anions balance (two H₂O in an oxide). Restraints kept it within 21 Å, the anions apart, and each hydrogen on an anion near its face. That potential, with D3's dispersion, laid the sheet on the film and set the stack's height. Then r²SCAN+rVV10 relaxed its atoms for up to about eight steps at Γ, and r²SCAN at one other k-point lined up the sheet and the film's middle by the potentials at their atoms. The insulator's edges are medians over 6 cells of the glass alone, which PET-MAD quenched and r²SCAN relaxed. They are from PBE0 with 1/ε∞ of exact exchange, in one snapshot of PET-MAD's zero-point and 300 K vibrations. The sheet is cut from the 2H crystal, as r²SCAN+rVV10 relaxes that. Its edges are the free sheet's in HSE06, each moved as spin–orbit coupling moves r²SCAN's. The code is our DFT code, but for the crystal, the spin–orbit shifts and the glass's ε∞, which are VASP's.", "check_against_measurements": {"summary": "This method failed its check, against 20 barriers for holes by photoemission on MoS₂ and WS₂ of one or more layers. A change of insulator was 1.31 eV off (root mean square), where 0.5 was allowed and predicting no change gives 1.28. The values were 1.0 eV off, and the worst, one each of TiO₂ and ZnO, 2.5 eV. Three changes of channel on silica were 0.95 eV off, against 0.57. Six conduction edges by internal photoemission were from 0.4 eV too low to 1.4 eV too high. These figures are from before hydrogen was tethered to the anions in the melt. The channel's gap, which the barrier for electrons subtracts, is unchecked, as are the density, the permittivity and the bonds.", "properties": {}}, "caveats": ["The barriers rest on the dipoles of the film's faces, which the potential and the assumed amount of hydrogen set, and the standard errors leave that out. The potential feels no long-range field, and nothing keeps a film unpolarised. So a stack's barriers are for the film's middle, between faces whose own can differ by 2 eV. An insulator that is grown on a sheet may meet it quite differently, and its screening of the sheet's gap isn't included.", "A stack has a gap if r²SCAN gives it over 0.3 eV at its one k-point. The others are averaged in, and the mean is unsound if they are the majority.", "By our own rule, a cell is partly crystallised if its cations' strongest Bragg peak is over half a perfect crystal's. Glassy ones have 0.15 to 0.4 of it, and some lie between.", "The hybrid's gaps of these glasses can miss those of real films by about 2 eV either way. Silica's is 9.9 eV against a measured 8.9 (Afanas'ev and Stesmans, 2000).", "The quick quench leaves defects in some films, such as molecules of water, or silicon with under four anions."], "against_photoemission": "This very pair wasn't compared. In the check's Y₂O₃ on monolayer WS₂, the barrier for holes is 1.40 eV below one group's measured value. Nitrogen moves the valence edge, and this design may miss by another amount.", "this_stack": {"electron_barrier_ev": 2.651, "hole_barrier_ev": -0.788, "r2scan_gap_at_one_k_point_ev": 0.779}, "mean_of_all_stacks": {"electron_barrier_ev": null, "hole_barrier_ev": null, "percent_with_a_gap": 31.25}, "partly_crystallised": false, "strongest_bragg_peak_of_the_cations": 0.251, "closest_pair_across_without_hydrogen": {"atoms": "S–O", "angstrom": 3.0}, "hydrogens_on_no_anion": 0, "oxygens_with_two_or_more_hydrogens": 0, "quench_ps": 15.6, "structure_from_learned_potential": {"lattice_angstrom": [[10.97, 0.0, 0.0], [-5.485, 9.5, 0.0], [0.0, 0.0, 24.63]], "sites_fractional": [["W", 0.171, 0.6742, 0.0655], ["S", 0.8392, 0.3393, 0.0027], ["S", 0.8376, 0.3418, 0.1286], ["W", 0.3383, 0.0067, 0.0654], ["S", 0.007, 0.6746, 0.0005], ["S", 0.003, 0.6735, 0.1282], ["W", 0.171, 0.1753, 0.0652], ["S", 0.8378, 0.8411, 0.0009], ["S", 0.836, 0.8382, 0.1274], ["W", 0.3387, 0.5076, 0.0659], ["S", 0.0028, 0.1732, 0.0017], ["S", 0.0034, 0.1721, 0.1292], ["W", 0.5037, 0.8403, 0.066], ["S", 0.1725, 0.5071, 0.0031], ["S", 0.171, 0.5074, 0.1291], ["W", 0.5043, 0.3413, 0.0641], ["S", 0.1722, 0.0082, 0.0031], ["S", 0.1717, 0.0078, 0.1275], ["W", 0.6704, 0.6728, 0.0641], ["S", 0.3369, 0.3416, 0.0012], ["S", 0.3387, 0.3411, 0.1285], ["W", 0.8367, 0.0062, 0.0652], ["S", 0.5029, 0.6744, 0.0017], ["S", 0.5059, 0.6745, 0.1293], ["W", 0.6714, 0.1729, 0.0652], ["S", 0.3378, 0.8408, 0.0024], ["S", 0.3368, 0.8407, 0.1295], ["W", 0.8381, 0.5082, 0.0641], ["S", 0.5042, 0.1727, 0.0017], ["S", 0.5057, 0.1752, 0.1275], ["W", 0.0036, 0.8392, 0.0645], ["S", 0.6707, 0.5069, 0.0001], ["S", 0.6702, 0.5064, 0.1272], ["W", 0.0052, 0.3399, 0.0661], ["S", 0.6692, 0.0052, 0.0023], ["S", 0.6714, 0.0081, 0.1289], ["O", 0.293, 0.2478, 0.4655], ["Mg", 0.4504, 0.6558, 0.7085], ["O", 0.0786, 0.226, 0.719], ["Y", 0.4417, 0.2646, 0.3981], ["N", 0.4403, 0.5666, 0.5462], ["O", 0.3557, 0.8954, 0.2894], ["Mg", 0.6484, 0.221, 0.8124], ["N", 0.5904, 0.3983, 0.474], ["Y", 0.0731, 0.3792, 0.3154], ["Mg", 0.3838, 0.524, 0.3538], ["N", 0.8935, 0.6798, 0.4691], ["Y", 0.7544, 0.7236, 0.6672], ["Mg", 0.0376, 0.0287, 0.7303], ["O", 0.4407, 0.2918, 0.6945], ["Mg", 0.7028, 0.5528, 0.4123], ["Y", 0.4455, 0.9392, 0.4724], ["Mg", 0.1823, 0.1568, 0.8477], ["Y", 0.9343, 0.5173, 0.6394], ["O", 0.0276, 0.4728, 0.7164], ["Mg", 0.8271, 0.0745, 0.288], ["O", 0.6485, 0.3945, 0.3489], ["O", 0.3562, 0.3492, 0.8446], ["O", 0.0365, 0.7178, 0.3211], ["Y", 0.8983, 0.52, 0.7779], ["Y", 0.184, 0.1105, 0.2884], ["O", 0.9847, 0.4723, 0.3747], ["Mg", 0.0037, 0.3657, 0.5506], ["O", 0.8462, 0.5894, 0.7046], ["O", 0.0318, 0.2067, 0.8415], ["O", 0.5265, 0.586, 0.412], ["O", 0.0412, 0.7213, 0.6012], ["O", 0.7683, 0.042, 0.5659], ["Y", 0.3067, 0.3323, 0.7479], ["O", 0.7932, 0.2196, 0.4416], ["O", 0.6623, 0.5093, 0.6267], ["Mg", 0.1911, 0.7126, 0.2863], ["N", 0.4769, 0.0897, 0.4043], ["O", 0.9364, 0.9437, 0.6612], ["Y", 0.5109, 0.8204, 0.2819], ["Mg", 0.6977, 0.2898, 0.4859], ["O", 0.0853, 0.9525, 0.5391], ["Y", 0.5823, 0.4881, 0.8357], ["O", 0.7975, 0.7279, 0.3593], ["Mg", 0.8924, 0.0907, 0.6364], ["O", 0.2103, 0.0946, 0.7753], ["N", 0.1044, 0.7302, 0.7996], ["Y", 0.2975, 0.522, 0.8692], ["N", 0.5897, 0.5942, 0.7414], ["O", 0.6159, 0.8914, 0.4768], ["N", 0.0154, 0.9174, 0.2397], ["O", 0.1168, 0.5338, 0.4881], ["Mg", 0.6954, 0.7616, 0.7889], ["N", 0.6576, 0.9564, 0.3455], ["O", 0.3182, 0.4732, 0.6785], ["N", 0.8245, 0.6435, 0.8669], ["O", 0.1213, 0.9715, 0.8805], ["O", 0.662, 0.3884, 0.7817], ["Mg", 0.4333, 0.2231, 0.5175], ["Mg", 0.2716, 0.5884, 0.5445], ["Y", 0.8946, 0.2765, 0.889], ["O", 0.6767, 0.9236, 0.7792], ["Y", 0.8655, 0.4957, 0.304], ["O", 0.7191, 0.9065, 0.242], ["Y", 0.6827, 0.1659, 0.3648], ["Y", 0.7347, 0.5442, 0.54], ["Mg", 0.1981, 0.6274, 0.7552], ["O", 0.1894, 0.0319, 0.37], ["O", 0.8348, 0.2689, 0.2952], ["Y", 0.4332, 0.4305, 0.6183], ["O", 0.0632, 0.5322, 0.2495], ["Mg", 0.8146, 0.0767, 0.4866], ["Mg", 0.1459, 0.6853, 0.875], ["N", 0.3552, 0.7834, 0.7155], ["O", 0.332, 0.7945, 0.545], ["O", 0.7492, 0.5547, 0.2485], ["O", 0.8544, 0.3021, 0.8041], ["O", 0.5, 0.0346, 0.7913], ["O", 0.9013, 0.9661, 0.4435], ["O", 0.1325, 0.5308, 0.6051], ["O", 0.2843, 0.6256, 0.3299], ["O", 0.2079, 0.9468, 0.6739], ["Y", 0.2784, 0.9357, 0.7612], ["O", 0.5388, 0.1237, 0.5224], ["O", 0.5536, 0.6752, 0.8518], ["Y", 0.5869, 0.9747, 0.711], ["Y", 0.1472, 0.1744, 0.5425], ["Mg", 0.0617, 0.9044, 0.6175], ["O", 0.9027, 0.8981, 0.7875], ["O", 0.7435, 0.049, 0.8812], ["Y", 0.6733, 0.1633, 0.5962], ["O", 0.1764, 0.4023, 0.397], ["Mg", 0.318, 0.9437, 0.3617], ["Mg", 0.3692, 0.1291, 0.6483], ["O", 0.221, 0.8012, 0.4275], ["Mg", 0.4396, 0.4724, 0.4774], ["Mg", 0.121, 0.3856, 0.6629], ["O", 0.7713, 0.7595, 0.5668], ["O", 0.7698, 0.1509, 0.6718], ["Mg", 0.0309, 0.3238, 0.7744], ["Mg", 0.1816, 0.6067, 0.4022], ["Y", 0.533, 0.4257, 0.2738], ["Y", 0.684, 0.8226, 0.4039], ["N", 0.3385, 0.2208, 0.5845], ["Y", 0.7844, 0.7608, 0.2703], ["O", 0.4764, 0.0278, 0.6418], ["O", 0.6844, 0.3031, 0.8865], ["Mg", 0.8562, 0.0348, 0.8216], ["Y", 0.5438, 0.8858, 0.8513], ["Mg", 0.9024, 0.8522, 0.5064], ["O", 0.0516, 0.2521, 0.6014], ["O", 0.0768, 0.4873, 0.8852], ["O", 0.3858, 0.2154, 0.2385], ["Mg", 0.6303, 0.4438, 0.7104], ["Y", 0.0971, 0.1702, 0.4092], ["Y", 0.5969, 0.798, 0.5626], ["Y", 0.2824, 0.809, 0.6348], ["O", 0.3377, 0.7375, 0.8801], ["O", 0.3487, 0.3308, 0.3305], ["N", 0.0266, 0.1589, 0.32], ["N", 0.8221, 0.3878, 0.5605], ["O", 0.0177, 0.2368, 0.4883], ["O", 0.5957, 0.7968, 0.6543], ["Mg", 0.9959, 0.8228, 0.8303], ["Y", 0.0922, 0.7147, 0.512], ["Mg", 0.9954, 0.3701, 0.4398], ["Y", 0.0091, 0.8102, 0.3924], ["O", 0.5339, 0.623, 0.2899], ["O", 0.2352, 0.486, 0.7866], ["H", 0.4065, 0.1673, 0.2105], ["H", 0.9936, 0.9616, 0.2074], ["H", 0.0521, 0.5082, 0.2115], ["H", 0.0528, 0.858, 0.2226], ["H", 0.1156, 0.962, 0.9194], ["H", 0.6258, 0.2607, 0.9178], ["H", 0.8396, 0.5774, 0.8917], ["H", 0.7969, 0.6959, 0.8943]]}, "structure_after_r2scan": {"lattice_angstrom": [[10.97, 0.0, 0.0], [-5.485, 9.5, 0.0], [0.0, 0.0, 24.63]], "sites_fractional": [["W", 0.21, 0.7676, 0.0652], ["S", 0.875, 0.4326, 0.002], ["S", 0.8747, 0.4355, 0.1295], ["W", 0.3749, 0.101, 0.0664], ["S", 0.0422, 0.766, 0.0012], ["S", 0.0418, 0.7668, 0.1278], ["W", 0.2083, 0.2675, 0.0659], ["S", 0.8743, 0.9351, 0.0008], ["S", 0.8744, 0.9334, 0.1286], ["W", 0.3757, 0.6023, 0.0653], ["S", 0.0412, 0.2678, 0.0025], ["S", 0.0415, 0.2673, 0.1298], ["W", 0.542, 0.9343, 0.0658], ["S", 0.208, 0.6003, 0.002], ["S", 0.2107, 0.6027, 0.1296], ["W", 0.5421, 0.4353, 0.0656], ["S", 0.2105, 0.103, 0.0022], ["S", 0.2057, 0.0993, 0.1292], ["W", 0.7079, 0.7683, 0.0647], ["S", 0.3746, 0.4345, 0.0016], ["S", 0.3753, 0.435, 0.1295], ["W", 0.8742, 0.1001, 0.0659], ["S", 0.5414, 0.7688, 0.0009], ["S", 0.542, 0.7676, 0.1294], ["W", 0.7086, 0.2675, 0.0664], ["S", 0.3759, 0.9355, 0.0018], ["S", 0.3752, 0.9337, 0.1298], ["W", 0.8743, 0.6003, 0.065], ["S", 0.5411, 0.2672, 0.003], ["S", 0.5429, 0.269, 0.1296], ["W", 0.0411, 0.9343, 0.0645], ["S", 0.7075, 0.6006, 0.0013], ["S", 0.7092, 0.6032, 0.1286], ["W", 0.0424, 0.4354, 0.0662], ["S", 0.7086, 0.102, 0.0026], ["S", 0.7082, 0.1, 0.1303], ["O", 0.2825, 0.2203, 0.4633], ["Mg", 0.4413, 0.6318, 0.7071], ["O", 0.0699, 0.2015, 0.7195], ["Y", 0.4313, 0.2337, 0.3967], ["N", 0.4296, 0.538, 0.5457], ["O", 0.3442, 0.8724, 0.2837], ["Mg", 0.6436, 0.2012, 0.8123], ["N", 0.5797, 0.3688, 0.4726], ["Y", 0.0552, 0.3509, 0.312], ["Mg", 0.3608, 0.4943, 0.3554], ["N", 0.8809, 0.6532, 0.4695], ["Y", 0.7467, 0.7009, 0.6642], ["Mg", 0.0299, 0.0034, 0.7302], ["O", 0.4302, 0.2665, 0.6961], ["Mg", 0.691, 0.5236, 0.4127], ["Y", 0.4344, 0.9115, 0.4705], ["Mg", 0.1764, 0.1365, 0.8494], ["Y", 0.924, 0.4943, 0.6393], ["O", 0.0168, 0.4498, 0.717], ["Mg", 0.813, 0.052, 0.2818], ["O", 0.6364, 0.3703, 0.3479], ["O", 0.3503, 0.33, 0.8463], ["O", 0.054, 0.6905, 0.3335], ["Y", 0.8905, 0.5031, 0.7775], ["Y", 0.1745, 0.0885, 0.2867], ["O", 0.9588, 0.431, 0.3741], ["Mg", 0.9925, 0.3419, 0.5501], ["O", 0.8387, 0.5709, 0.7043], ["O", 0.0265, 0.1866, 0.8424], ["O", 0.5142, 0.5586, 0.4102], ["O", 0.0311, 0.6992, 0.6011], ["O", 0.757, 0.0151, 0.5646], ["Y", 0.2953, 0.3072, 0.7479], ["O", 0.7842, 0.1913, 0.4412], ["O", 0.6517, 0.4832, 0.6273], ["Mg", 0.1812, 0.6891, 0.2797], ["N", 0.4665, 0.0574, 0.3996], ["O", 0.9277, 0.92, 0.661], ["Y", 0.4978, 0.7954, 0.2807], ["Mg", 0.6925, 0.2653, 0.486], ["O", 0.0702, 0.9308, 0.5399], ["Y", 0.5737, 0.4731, 0.8304], ["O", 0.7904, 0.6935, 0.3569], ["Mg", 0.8829, 0.0655, 0.6346], ["O", 0.1998, 0.0675, 0.7782], ["N", 0.1014, 0.7088, 0.8018], ["Y", 0.2975, 0.5037, 0.8686], ["N", 0.5786, 0.5709, 0.7427], ["O", 0.6072, 0.8644, 0.4743], ["N", 0.0079, 0.8762, 0.2437], ["O", 0.099, 0.5007, 0.4917], ["Mg", 0.6876, 0.7452, 0.7868], ["N", 0.6538, 0.9261, 0.3417], ["O", 0.3075, 0.4474, 0.679], ["N", 0.8161, 0.6206, 0.8651], ["O", 0.1014, 0.9525, 0.8858], ["O", 0.6551, 0.3662, 0.7816], ["Mg", 0.4253, 0.1959, 0.5168], ["Mg", 0.2607, 0.5621, 0.5444], ["Y", 0.8923, 0.2547, 0.89], ["O", 0.6758, 0.9115, 0.7812], ["Y", 0.8523, 0.4767, 0.3075], ["O", 0.7031, 0.8843, 0.2344], ["Y", 0.6767, 0.1377, 0.3643], ["Y", 0.7208, 0.5156, 0.5399], ["Mg", 0.189, 0.604, 0.7542], ["O", 0.1797, 0.0103, 0.3673], ["O", 0.8175, 0.2453, 0.291], ["Y", 0.4228, 0.4043, 0.6183], ["O", 0.0407, 0.5098, 0.2476], ["Mg", 0.8054, 0.0496, 0.4853], ["Mg", 0.1461, 0.6611, 0.8756], ["N", 0.3483, 0.7606, 0.7156], ["O", 0.3274, 0.7687, 0.5453], ["O", 0.7395, 0.5361, 0.2487], ["O", 0.8526, 0.289, 0.8078], ["O", 0.4943, 0.0124, 0.7934], ["O", 0.8939, 0.9334, 0.44], ["O", 0.1236, 0.5099, 0.6064], ["O", 0.2676, 0.5996, 0.3251], ["O", 0.1998, 0.9243, 0.675], ["Y", 0.2747, 0.9142, 0.7612], ["O", 0.5301, 0.0954, 0.5205], ["O", 0.5481, 0.6592, 0.852], ["Y", 0.5802, 0.9519, 0.7113], ["Y", 0.1402, 0.1523, 0.5416], ["Mg", 0.0562, 0.8842, 0.6177], ["O", 0.8954, 0.8728, 0.788], ["O", 0.7467, 0.0187, 0.8875], ["Y", 0.662, 0.1362, 0.5957], ["O", 0.1596, 0.3705, 0.3921], ["Mg", 0.2992, 0.9141, 0.3581], ["Mg", 0.3617, 0.1054, 0.6489], ["O", 0.2057, 0.7807, 0.4305], ["Mg", 0.4293, 0.4443, 0.4763], ["Mg", 0.1104, 0.362, 0.6625], ["O", 0.7555, 0.7319, 0.5667], ["O", 0.762, 0.1267, 0.6708], ["Mg", 0.0205, 0.3011, 0.7735], ["Mg", 0.1429, 0.6029, 0.3877], ["Y", 0.5231, 0.4025, 0.2758], ["Y", 0.6734, 0.7928, 0.4029], ["N", 0.3319, 0.1957, 0.5839], ["Y", 0.765, 0.7392, 0.2708], ["O", 0.4683, 0.0036, 0.6424], ["O", 0.6787, 0.2602, 0.8898], ["Mg", 0.855, 0.0089, 0.825], ["Y", 0.5423, 0.871, 0.8539], ["Mg", 0.889, 0.8256, 0.5078], ["O", 0.0424, 0.2289, 0.6004], ["O", 0.0803, 0.4656, 0.8953], ["O", 0.3824, 0.1928, 0.2366], ["Mg", 0.6209, 0.4211, 0.7098], ["Y", 0.0896, 0.1478, 0.4071], ["Y", 0.5827, 0.7731, 0.5618], ["Y", 0.2739, 0.7851, 0.6348], ["O", 0.3389, 0.7218, 0.8865], ["O", 0.3367, 0.3052, 0.3299], ["N", 0.0127, 0.1323, 0.3135], ["N", 0.8103, 0.3619, 0.5605], ["O", 0.0092, 0.2061, 0.4855], ["O", 0.5876, 0.7741, 0.6541], ["Mg", 0.9943, 0.8043, 0.8312], ["Y", 0.0798, 0.6843, 0.5126], ["Mg", 0.9935, 0.3475, 0.4391], ["Y", 0.9961, 0.7947, 0.3966], ["O", 0.5231, 0.6018, 0.2877], ["O", 0.2243, 0.4649, 0.7884], ["H", 0.4073, 0.126, 0.2227], ["H", 0.9951, 0.9124, 0.2071], ["H", 0.9981, 0.4756, 0.2126], ["H", 0.0436, 0.8096, 0.2337], ["H", 0.073, 0.9372, 0.9232], ["H", 0.6096, 0.2236, 0.9181], ["H", 0.8327, 0.5609, 0.8927], ["H", 0.7841, 0.676, 0.889]]}, "definitions": "The barrier for holes is the channel's valence edge less the insulator's, and that for electrons is the insulator's conduction edge less the channel's. By our own rule, the glass's valence edge passes over one filled level for every 20 anions, which in oxides usually puts it 0.2 to 0.7 eV under the highest, and with nitrogen can put it further. Its conduction edge passes over up to as many empty levels that are spread over fewer than ten atoms.", "notes_on_the_results": {"why_null": "Most of this design's stacks have no gap, so charge can cross their interfaces and pin the line-up. The mean barriers are left null, as are those of each stack with no gap."}, "run_times": ["r²SCAN and HSE06 on the channel in our DFT code, 2 runs (3 to 12 atoms): 22 to 28 s each on 16 vCPUs (AMD EPYC, Intel Xeon).", "melt, quench and vibrations of the glass with PET-MAD, 6 runs (111 atoms): 2,197 to 2,276 s each on 4 vCPUs (AMD EPYC).", "r²SCAN relaxation of the glass in our DFT code, 6 runs (111 atoms): 124 to 615 s each on 16 vCPUs (AMD EPYC, Intel Xeon).", "levels of the glass in our DFT code, once with HSE06 and twice with dielectric-dependent PBE0, 6 runs (111 atoms): 266 to 409 s each on 16 vCPUs (AMD EPYC).", "melt and quench of the film with PET-MAD, 16 runs (136 atoms): 1,553 to 2,861 s each on 4 vCPUs (AMD EPYC).", "relaxation of the sheet on the film with PET-MAD and D3, 16 runs (172 atoms): 192 to 574 s each on 4 vCPUs (AMD EPYC, Intel Xeon).", "r²SCAN+rVV10 relaxation of the stack in our DFT code, 16 runs (172 atoms): 74 to 234 s each on 16 vCPUs (AMD EPYC)."]}